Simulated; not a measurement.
{"formula": "CoAsO4", "space_group": "I4_1md", "property": "Seebeck coefficient against doping and temperature", "of": {"carriers": "holes"}, "method": {"name": "Boltzmann equation at a constant relaxation time, on r²SCAN+U's bands with spin–orbit coupling", "program": "The DFT code and BoltzTraP2 26.3.1", "known_error": "In our only tests with gaps over 1 eV in r²SCAN, on three oxides and TiCoSb, whose gaps reach 2.2 eV, it fell short of all 14 measured coefficients, typically by a third."}, "notes": ["BoltzTraP2 interpolated the bands from 153 k-points that symmetry leaves distinct, and misses further points near the edges by about 1 meV.", "Each mass is that of one parabolic band with as many holes and the same conductivity or Seebeck coefficient.", "The values without an axis are for grains of all orientations side by side.", "While one sign of carrier conducts, the coefficient depends on how the relaxation time changes with energy, and not on its length. The second set of values has scattering in proportion to the density of states, which in doped crystals missed measurements by more, nearly always falling short, and sometimes had the wrong sign.", "Doping only moves the Fermi level in the static crystal's bands, which is crude at 10²¹ per cm³. Phonon drag and polarons are left out, and whether the crystal can be so doped or so heated isn't calculated.", "The remaining notes are on the crystal's structure and ground state.", "In a compound of low-spin Fe, Co or Ni without moments, the gap in r²SCAN+U can be too wide as well as too narrow."], "caution": "Some of these results are doubtful; see the notes after them.", "structure": {"cell": {"a": 6.149, "c": 5.677}, "sites": [["Co", "4a", 0, 0, 0], ["As", "4a", 0, 0, 0.4877], ["O", "8b", 0, 0.1908, 0.7369], ["O", "8b", 0, 0.1927, 0.2533]], "relaxed_in": "r²SCAN+U (U = 2.3 eV on Co)", "starting_structure": "a calculated one from the Alexandria database"}, "values": {"net_doping_per_cm3": [1e+18, 1e+19, 1e+20, 1e+21], "seebeck_coefficient_microvolt_per_K": {"300 K": [719, 521, 326, 157], "600 K": [834, 635, 438, 248], "900 K": [879, 681, 483, 286]}, "seebeck_coefficient_with_scattering_by_density_of_states_microvolt_per_K": {"300 K": [640, 442, 247, 75], "600 K": [751, 553, 356, 170], "900 K": [820, 622, 424, 233]}, "seebeck_coefficient_by_axis_microvolt_per_K": {"a": {"300 K": [724, 526, 331, 162], "600 K": [836, 638, 440, 250], "900 K": [879, 681, 483, 286]}, "c": {"300 K": [706, 508, 312, 143], "600 K": [824, 626, 428, 240], "900 K": [878, 679, 481, 286]}}, "conductivity_over_relaxation_time_1e18_per_ohm_m_s": {"300 K": [0.0072, 0.072, 0.71, 6.2], "600 K": [0.0051, 0.051, 0.51, 4.8], "900 K": [0.004, 0.04, 0.4, 3.9]}, "conductivity_over_relaxation_time_by_axis_1e18_per_ohm_m_s": {"a": {"300 K": [0.0082, 0.081, 0.8, 7.2], "600 K": [0.006, 0.059, 0.59, 5.6], "900 K": [0.0047, 0.047, 0.47, 4.5]}, "c": {"300 K": [0.0053, 0.053, 0.52, 4.2], "600 K": [0.0034, 0.034, 0.33, 3.1], "900 K": [0.0026, 0.026, 0.26, 2.5]}}, "fermi_level_below_the_valence_band_top_eV": {"300 K": [-0.15, -0.09, -0.03, 0.05], "600 K": [-0.37, -0.25, -0.13, -0.01], "900 K": [-0.62, -0.44, -0.26, -0.08]}, "conductivity_mass_in_electron_masses": {"300 K": [3.9, 3.9, 4.0, 4.5], "600 K": [5.5, 5.5, 5.6, 5.9], "900 K": [7.0, 7.0, 7.1, 7.3]}, "seebeck_mass_in_electron_masses": {"300 K": [5.8, 5.8, 5.8, 6.5], "600 K": [7.0, 7.0, 7.0, 7.2], "900 K": [6.6, 6.6, 6.6, 6.6]}, "highest_power_factor_over_relaxation_time_1e10_W_per_m_K2_s": {"300 K": 15, "600 K": 29, "900 K": 32}, "doping_at_that_power_factor_per_cm3": {"300 K": 1e+21, "600 K": 1e+21, "900 K": 1e+21}, "seebeck_coefficient_at_that_power_factor_microvolt_per_K": {"300 K": 157, "600 K": 248, "900 K": 286}, "gap_of_these_bands_eV": 2.01}, "ground_state": {"method": "r²SCAN+U", "program": "dft", "energy_above_hull_meV_per_atom": 29, "magnetic_order": "none"}, "notes_on_the_results": {"notes": ["The bands have a gap of 2.01 eV, against a gap of 2.01 eV without spin–orbit coupling.", "Within 0.3 eV of their top, the valence bands have maxima at a point near k = (0, 0, 0.74) (2 valleys) and at Γ (one valley, 0.19 eV lower). Here k is in the reciprocal axes of the conventional cell. Valleys with a barrier of under 15 meV between them count as one.", "The highest power factor is sought among the dopings of 10¹⁷ to 10²¹ per cm³ that give the coefficient the carriers' own sign, and leave the Fermi level within 0.5 eV of the gap. At 300, 600 and 900 K it is still rising at one of those limits.", "The remaining notes are on the crystal's structure and ground state.", "Learned potentials relaxed some other structures of this formula and put them higher, and DFT didn't calculate them, so one may still be lower."]}, "run_times": {"this_property": ["r²SCAN+U+SOC single point with band energies, 3 runs (12 atoms, 5×5×5 k-mesh): from 8 s (bands at 40 k-points) to 27 s (bands at 121 k-points) on 16 vCPUs, summing to 47 s.", "BoltzTraP2, band interpolation and Boltzmann transport (12 atoms, 22 bands, 153 irreducible k-points): 16 s on 4 vCPUs (AMD EPYC).", "BoltzTraP2, band interpolation and search for valleys (12 atoms, 22 bands, 153 irreducible k-points): 4 s on 4 vCPUs (AMD EPYC).", "Together these used 14 vCPU-minutes."]}}